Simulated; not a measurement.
{"formula": "TbAu2Si2", "space_group": "I4/mmm", "property": "surface energy and work function", "of": {"face": "(0 0 1)", "termination": "half a plane of Au, with Si at 1.40 Å beneath it as cut"}, "method": {"name": "r²SCAN on a slab", "program": "our DFT code", "known_error": "In our r²SCAN tests, work functions were 0.2 eV too low on average and up to 0.7 (37 faces of 16 crystals), and five elements' mean surface energies within 21% of measurement; compounds' are untested."}, "notes": ["The surface stress is rough: in our test on one face of a metal, it went from 0.8 to 1.9 N/m with the mesh and the thickness.", "The cut leaves half of one plane on each side, and a face that ends in a whole plane can have very different values.", "The cut breaks 22.2 Au–Si (2.54 Å), 22.2 Tb–Au (3.31 Å) and 11.1 Au–Au (3.00 Å) bonds per nm², for the two new faces together.", "The slab is bare and stoichiometric. A learned potential (PET-OMat) chose its cut and starting positions, from which r²SCAN relaxed it. A reconstruction may have been missed, and no other thickness was tried.", "The values leave out spin–orbit coupling.", "The remaining notes are on the crystal's structure and ground state.", "Tb is calculated as trivalent, with its 4f electrons held in the core, so their moment and levels are left out. Its PAW file is pslibrary's, regenerated with an added f projector that was set by agreement with VASP.", "The ground state's values with spin–orbit coupling are our DFT code's without it, plus the changes that VASP finds in r²SCAN, since our DFT code can't add it with our PAW files that hold 4f electrons in the core."], "values": {"surface_energy_J_per_m2": 1.05, "work_function_eV": 4.36, "tensile_surface_stress_averaged_over_directions_N_per_m": 0.6, "outer_atoms_move_out_from_slab_middle_A": {"Au": -0.56}}, "structure": {"cell": {"a": 4.248, "c": 10.176}, "sites": [["Tb", "2a", 0, 0, 0], ["Au", "4d", 0, 0.5, 0.25], ["Si", "4e", 0, 0, 0.3874]], "relaxed_in": "r²SCAN", "starting_structure": "a calculated one from the Materials Project", "slab": {"atoms": 30, "thickness_A": 15.3, "surface_cell": {"a": 6.01, "b": 6.01, "gamma": 90.0}}}, "ground_state": {"method": "r²SCAN", "program": "our DFT code", "energy_above_hull_meV_per_atom": 1, "magnetic_order_without_4f_moments": "none"}, "run_times": {"this_property": ["The learned potential PET-OMat, first guess at the structure, which DFT may not use (5 atoms): 13 s on 4 vCPUs (AMD EPYC).", "The learned potential PET-OMat, screening and relaxations of candidate slabs, 3 runs (at most 112 atoms): from 26 s (1 face) to 2.3 min (12 faces) on 16 vCPUs, summing to 3.5 min.", "Our DFT code, r²SCAN relaxation in a fixed cell, 2 runs (cell with vacuum): 5 s (30 atoms, 45 k-points, 5 steps) and 7 s (40 atoms, 36 k-points, 7 steps) on one H100 GPU.", "Our DFT code, r²SCAN relaxation in a fixed cell, 2 runs (cell with vacuum): 46 s (30 atoms, 36 k-points, 5 steps) and 51 s (20 atoms, 81 k-points, 7 steps) on 16 vCPUs (AMD EPYC).", "Our DFT code, r²SCAN single point, 5 runs: from 38 s (5 atoms, 2,873 k-points) to 3.2 min (40 atoms, 65 k-points, cell with vacuum) on 4 vCPUs, summing to 8.7 min.", "Our DFT code, r²SCAN single point, 3 runs: from 21 s (10 atoms, 1,053 k-points) to 29 s (30 atoms, 81 k-points, cell with vacuum) on 16 vCPUs (AMD EPYC), summing to 78 s.", "Together these used 2.3 vCPU-hours and 12 s of an H100.", "These runs were for 4 cuts of its faces together."]}}